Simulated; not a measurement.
{"formula": "Zr3VTe8", "space_group": "C2/m", "property": "band gap", "method": {"name": "HSE06, without phonons or spin–orbit coupling", "program": "dft", "known_error": "In our tests HSE06 left no gap in two magnets that are measured to have one of about 1 eV or more."}, "notes": ["The calculation keeps the crystal's symmetry, so it could miss a gap that needs orbitals or charges to order, or atoms to pair.", "The remaining notes are on the crystal's structure and ground state.", "r²SCAN+rVV10 can give a metal moments that are too large, or that the real one lacks, and can choose the wrong order."], "caution": "The crystal's structure or ground state is in some doubt; see the notes after the results.", "structure": {"cell": {"a": 13.495, "b": 7.793, "c": 8.349, "beta": 122.78}, "sites": [["Zr", "2a", 0, 0, 0], ["Zr", "4e", 0.25, 0.25, 0], ["V", "2b", 0, 0.5, 0], ["Te", "4i", 0.2536, 0, 0.2595], ["Te", "4i", 0.2549, 0, 0.7492], ["Te", "8j", 0.0034, 0.2586, 0.2506]], "relaxed_in": "r²SCAN+rVV10", "starting_structure": "a calculated one from the Alexandria database"}, "values": {"band_gap_eV": 0.0}, "ground_state": {"method": "r²SCAN+rVV10", "program": "dft", "energy_above_hull_meV_per_atom": 63, "band_gap_eV": 0.0, "band_gap_with_spin_orbit_eV": 0.0, "magnetic_order": "ferromagnetic", "kind_of_order_is_decided_in_this_method": false}, "notes_on_the_results": {"notes": ["Neither spin has a gap at the Fermi level in HSE06.", "The remaining notes are on the crystal's structure and ground state.", "The crystal's structure is within 0.1 Å of space group R-3m.", "The magnetic order is undecided, since the lowest states are too close to rank with confidence."]}, "run_times": {"this_property": ["HSE06 single point with band energies (12 atoms, 48 k-points, bands at 8 k-points, spin-polarised): 2.3 min on 16 vCPUs (AMD EPYC).", "PBEsol+U single point, 2 runs (12 atoms, 8 k-points, spin-polarised): 9 to 10 s each on 4 vCPUs (AMD EPYC).", "PBEsol+U search for the lowest filling of the orbitals (12 atoms, 8 k-points, spin-polarised, light settings): 16 s on 4 vCPUs (AMD EPYC).", "HSE06 single point (12 atoms, 48 k-points, spin-polarised): 71 s on 16 vCPUs (AMD EPYC).", "Together these used 59 vCPU-minutes."]}}